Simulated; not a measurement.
{"formula": "SnP3", "space_group": "R-3m", "property": "phonon-limited electrical resistivity", "method": {"name": "Harmonic phonons and their coupling to the electrons by linear response in PBEsol, with spin–orbit coupling, and then the Boltzmann equation, whose result our own script scales to the converged plasma energy", "program": "dft", "known_error": "In our tests on 16 heavy metals it gave 0.6 to 1.3 times the measured resistivities, and typically 0.85 times."}, "notes": ["The mesh of phonons stands for a supercell 16 Å wide. The electrons' smearing of 0.4 eV, with which the phonons were calculated, can hide a weak charge-density wave. For the sums over the Fermi surface, the phonons and their coupling were interpolated onto a much denser mesh.", "The resistivity that is given without an axis is the inverse of the conductivity's mean over directions, the mean free path is a mean too, and the plasma energy a root mean square.", "In our tests on 19 superconductors, which were without spin–orbit coupling, λ in PBEsol missed the value inferred from experiment by a factor of 1.4 on average.", "It's in PBEsol since we don't run r²SCAN's linear response with spin–orbit coupling."], "caution": "Some of these results are doubtful; see the notes after them.", "structure": {"cell": {"a": 7.401, "c": 10.769}, "sites": [["Sn", "6c", 0, 0, 0.2456], ["P", "18h", 0.1532, 0.8468, 0.5481]], "relaxed_in": "r²SCAN", "starting_structure": "a measured one from the Crystallography Open Database"}, "values": {"resistivity_300K_microohm_cm": 34, "resistivity_by_axis_300K_microohm_cm": {"a": 48, "c": 22}, "resistivity_rise_300K_percent_per_K": 0.38, "resistivity_77K_microohm_cm": 4.7, "resistivity_of_8nm_wire_along_best_of_three_axes_300K_microohm_cm": 42, "current_weighted_mean_free_path_300K_nm": 9.1, "drude_lifetime_300K_fs": 12, "electronic_thermal_conductivity_by_wiedemann_franz_300K_W_per_m_K": 21, "plasma_energy_eV": 3.5, "plasma_energy_by_axis_eV": {"a": 3.0, "c": 4.3}, "root_mean_square_fermi_speed_1e6_m_per_s": 0.6, "states_of_both_spins_at_fermi_level_per_eV_per_atom": 0.26, "electron_phonon_coupling_lambda": 0.44, "transport_electron_phonon_coupling": 0.4, "phonon_energy_below_which_half_of_the_transport_coupling_lies_meV": 17, "phonon_energy_below_which_half_of_the_resistivity_at_77K_lies_meV": 13}, "ground_state": {"method": "r²SCAN", "program": "dft", "energy_above_hull_meV_per_atom": 4, "magnetic_order": "none"}, "notes_on_the_results": {"notes": ["The values aren't for the structure given, but for the one to which it relaxes again in PBEsol without spin–orbit coupling, where its volume is 4.9% smaller and its cell's proportions change by 4%.", "The density of states is averaged over much less than 0.1 eV, and a mean over that range differs from it.", "In μΩ cm, the resistivity is 1207 times the transport coupling, λ_tr, over the square of the plasma energy in eV, times 0.92 for how fully 300 K excites the phonons, and times 0.93 for the rest: the current favours the states that scatter least, and the bands change within kT of the Fermi level. The rise with temperature and the value at 77 K are by Ziman's formula, which at 77 K lay 10 to 80% above the full Boltzmann equation in our tests.", "The wire is a square one along c, the best of three directions at right angles, whose walls scatter every electron diffusely. Wires in other directions may differ: in our two tests on cubic metals, they gave up to 7% more in NiAl, and about twice as much in ReO₃.", "The mean free path isn't scaled to the converged plasma energy, and its convergence with the mesh for the Fermi surface wasn't checked. With an eighth of the points on the mesh for the Fermi surface, the resistivity comes out 3% higher, and changes by up to 3% along single directions, and the wire's differs by 2%. The full mesh's density of states is within 3% of the converged one. The phonons' own mesh wasn't refined. The phonons were calculated directly at none of the wavevectors that would double the primitive cell, so an instability there could be missed."]}, "run_times": {"this_property": ["PBEsol single point, 2 runs (8 atoms): 3 s (54 k-points) and 7 s (9×9×9 k-mesh) on 4 vCPUs (AMD EPYC).", "PBEsol relaxation (8 atoms, 256 k-points, 7 steps): 10 s on 4 vCPUs (AMD EPYC).", "PBEsol+SOC DFPT electron–phonon coupling with its ground state, Boltzmann resistivity and Eliashberg equations (8 atoms, 6×6×6 k-mesh, 3×3×3 q-mesh, 16×16×16 fine k- and q-mesh): 18 min on 60 vCPUs (Intel Xeon).", "Together these used 18 vCPU-hours."]}}